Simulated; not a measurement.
{"formula": "Li2ZrTeO6", "space_group": "R3", "property": "second-order optical susceptibility", "method": {"name": "r²SCAN perturbation theory to third order, for the electrons at low frequency with the ions held", "program": "The DFT code, with our own scripts for the figures over directions", "known_error": "In our tests on 17 crystals with gaps over 1.5 eV in r²SCAN, a main entry was typically 15% from the one measured with infrared light and at worst 3 times it, in NaNO₂, and small entries were far rougher."}, "notes": ["The response has local fields but no excitons, and keeps r²SCAN's own gap, which is about 4.2 eV on its k-mesh, though a mesh can miss the band edges.", "d is half of χ⁽²⁾, in Voigt's notation with x along a and z along c. Symmetry, and Kleinman's at low frequency, gives the entries that aren't listed, and all change sign in the inverted crystal.", "A powder's d is Kurtz and Perry's root mean square over orientations, which ignores phase matching. The largest d is a size, without its sign.", "The values leave out spin–orbit coupling.", "The remaining notes are on the crystal's structure and ground state.", "The gap in r²SCAN is typically 20 to 30% too narrow, by our tests."], "caution": "The crystal's structure or ground state is in some doubt; see the notes after the results.", "values": {"powder_d_pm_per_V": 1.69, "largest_d_with_pump_and_harmonic_polarised_alike_pm_per_V": 3.01, "light_polarised_for_that_d": "along c", "d_pm_per_V": {"d33": -3.01, "d22": 1.51, "d31": 0.86, "d11": 0.38}, "refractive_indices_for_light_polarised": {"across c": 1.979, "along c": 2.019}, "miller_ratio_pm_per_V": 0.065}, "structure": {"cell": {"a": 5.167, "c": 13.898}, "sites": [["Li", "3a", 0, 0, 0], ["Li", "3a", 0, 0, 0.5111], ["Zr", "3a", 0, 0, 0.7254], ["Te", "3a", 0, 0, 0.2211], ["O", "9b", 0.0359, 0.7083, 0.2951], ["O", "9b", 0.048, 0.3608, 0.8025]], "relaxed_in": "r²SCAN", "starting_structure": "a measured one from the Crystallography Open Database"}, "ground_state": {"method": "r²SCAN", "program": "dft", "energy_above_hull_meV_per_atom": 0, "magnetic_order": "none"}, "notes_on_the_results": {"notes": ["Miller's ratio is the powder's d over the cube of the mean linear susceptibility. The run bounds its own numerical error at 0.01 pm/V in an entry of d.", "The remaining notes are on the crystal's structure and ground state.", "The crystal's relaxation moved far from the starting structure."]}, "run_times": {"this_property": ["r²SCAN DFPT Raman tensors and χ⁽²⁾ with their ground state (10 atoms, 3×3×3 k-mesh, 4×4×4 k-mesh for the density and further k-points of its own for the field's response): 17 s on 16 vCPUs (AMD EPYC)."]}}